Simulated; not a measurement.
{"material": "amorphous Ti₄₂Ta₂₃Zr₁₉Al₁₆ oxide", "family": "amorphous high-κ oxides", "design": {"base": "Ti", "second": "Zr", "second_percent": 19, "third": "Al", "third_percent": 16, "fourth": "Ta", "fourth_percent": 23, "nitrogen": 0}, "nominal_atomic_percent": {"Al": 5.27, "O": 67.05, "Ta": 7.58, "Ti": 13.84, "Zr": 6.26}, "method": "The learned potential PET-MAD-S 1.6 cooled 6 melts of about 100 atoms (starting temperature 3300 to 3900 K) at 73 to 86 K/ps, with its pressure corrected to DFT's, to 45% of their starting temperature, and then to 300 K in a few ps. r²SCAN+rVV10 then relaxed each glass's atoms and volume at 0 K. Springs kept the hot anions from pairing. So fast a quench leaves more disorder than a real glass has, and the composition may really crystallise or unmix. VASP then calculated the cells in r²SCAN+rVV10 at one k-point, without spin. A cell counts as relaxed if no force is over 0.15 eV/Å. A learned potential proposes how the ions follow a strain or a field, and directions in which it slides are pinned. That can leave one cell's modulus a fifth too high. The moduli are Voigt's averages, an upper bound. Neighbours are counted within 1.32 times the cation's usual distance to its three nearest anions, and their means are over the cations. The mean bond length averages each kind of bond's median. The formation energy is from the elements' crystals and molecules, whose runs had their own cutoff and k-meshes, with no correction. The electrons' responses are plain r²SCAN's. The spectrum is of independent electrons on a finer mesh, with the empty bands raised by HSE06's shift. Tauc's line is fitted where α is 30,000 to 200,000 per cm, and no gap is given where it ends well below the cells' lowest transitions. The index is at 633 nm, from ε∞ in a finite field, with that spectrum's dispersion.", "check_against_measurements": {"summary": "Against measurements on dense films and bulk glasses of oxides and oxynitrides, this method's mean error, and its root-mean-square error in a change, were: density 1% low and 5% (45 cases); Young's modulus 18% low and 21% (29 cases); index 1% high and 3% (34 cases); dielectric constant κ 3% low and 37% (76 cases); Tauc gap 13% low and 23% (31 cases, and 1 with no value). Over amorphous materials of all sorts, they were 1% high and 2% for 50 bond lengths, and 1% high and 13% for 53 coordination numbers. No formation energy or thermal conductivity was compared.", "properties": {"density": {"bar": "met", "least_change_taken_as_resolved": "12%"}, "Young's modulus": {"bar": "missed, with an error in a change of 21% (23% among films), against a bar of 11% and 64% for predicting no change", "least_change_taken_as_resolved": "26%"}, "refractive index": {"bar": "missed, with an error in a change of 4.1% among films, against a bar of 3.5% and 19% for predicting no change", "least_change_taken_as_resolved": "7%"}, "dielectric constant κ": {"bar": "missed, with an error in a change of 37% (45% among films), against a bar of 15% and 90% for predicting no change", "least_change_taken_as_resolved": "57%"}, "Tauc gap": {"bar": "missed, with an error in a change of 23%, against a bar of 9% and 39% for predicting no change", "least_change_taken_as_resolved": "26%"}, "mean bond length": {"bar": "missed, with an error in a change of 2.7% among films, against a bar of 2% and 22% for predicting no change", "least_change_taken_as_resolved": "4%"}, "mean coordination number": {"bar": "missed, with an error in a change of 13% (15% among films), against a bar of 10% and 69% for predicting no change", "least_change_taken_as_resolved": "17%"}}}, "density_g_per_cm3": {"mean": 5.223, "standard_error": 0.053, "cells": 6}, "youngs_modulus_gpa": {"mean": 117.099, "standard_error": 5.527, "cells": 6}, "refractive_index": {"mean": 2.181, "standard_error": 0.014, "cells": 4}, "static_dielectric_constant": {"mean": 20.446, "standard_error": 0.61, "cells": 4}, "tauc_gap_ev": {"mean": 4.234, "standard_error": 0.06, "cells": 4}, "mean_coordination": {"mean": 5.68, "standard_error": 0.056, "cells": 6}, "mean_bond_length_angstrom": {"mean": 1.977, "standard_error": 0.004, "cells": 6}, "formation_energy_ev_per_atom": {"mean": -3.277, "standard_error": 0.006, "cells": 6}, "reuss_lower_bound_on_youngs_modulus_gpa": 107.63, "neighbours": {"Al": {"O": {"number": 4.742, "median_distance_angstrom": 1.82}}, "O": {"Al": {"number": 0.367, "median_distance_angstrom": 1.82}, "Ta": {"number": 0.668, "median_distance_angstrom": 1.982}, "Ti": {"number": 1.13, "median_distance_angstrom": 1.934}, "Zr": {"number": 0.626, "median_distance_angstrom": 2.143}}, "Ta": {"O": {"number": 5.956, "median_distance_angstrom": 1.982}}, "Ti": {"O": {"number": 5.458, "median_distance_angstrom": 1.934}}, "Zr": {"O": {"number": 6.605, "median_distance_angstrom": 2.143}}}, "spectrum": {"note": "Near and below the gap it includes the defect states that so fast a quench leaves.", "photon_energy_ev": [3.2, 3.7, 4.2, 4.7, 5.2, 5.7, 6.2, 6.7, 7.2], "epsilon_2": [0.0, 0.0, 0.026, 0.649, 2.31, 3.816, 4.616, 5.092, 5.324]}, "notes_on_the_results": {"remarks": ["HSE06's highest filled and lowest empty levels at Γ, which may be a defect's, lie 4.33, 4.22, 3.94, 3.92 eV apart in the cells. It puts the six levels on each side of the gap 1.20 eV further apart, on average, than r²SCAN does.", "Tauc's line is fitted to the cells' mean r²SCAN spectrum of independent electrons, raised by that much, where α is 30,000 to 200,000 cm⁻¹. α first reaches 10,000 cm⁻¹ at 4.40 eV and 100,000 cm⁻¹ at 4.90 eV.", "The cells' own indices are 2.203, 2.195, 2.188, 2.139, and those cells' mean density is 5.207 g/cm³."]}, "run_times": ["melt and quench on the learned potential PET-MAD-S 1.6 (with VASP's single points, to correct its pressure), 6 runs (97 to 104 atoms): 7,873 to 8,875 s each on 4 vCPUs (AMD EPYC).", "r²SCAN+rVV10 relaxation in VASP, 6 runs (97 to 104 atoms): 266 to 3,216 s each on 16 vCPUs (AMD EPYC, Intel Xeon).", "r²SCAN response to a field in VASP, 4 runs (97 to 100 atoms): 1,732 to 2,848 s each on 16 vCPUs (AMD EPYC).", "r²SCAN+rVV10 force constants in VASP, 4 runs (97 to 100 atoms): 522 to 1,176 s each on 16 vCPUs (AMD EPYC, Intel Xeon).", "r²SCAN+rVV10 elastic constants in VASP, 6 runs (97 to 104 atoms): 957 to 3,424 s each on 16 vCPUs (AMD EPYC, Intel Xeon).", "HSE06 levels in VASP, 4 runs (97 to 100 atoms): 164 to 488 s each on 16 vCPUs (AMD EPYC, Intel Xeon).", "r²SCAN optical spectrum in VASP, 4 runs (97 to 100 atoms): 752 to 1,062 s each on 16 vCPUs (AMD EPYC).", "r²SCAN response to a field in VASP (again, by damped steps, as the Born charges had missed their sum rule) (100 atoms): 1,764 s on 16 vCPUs (Intel Xeon)."]}